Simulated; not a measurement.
{"property": "core-level binding energies and their shifts (XPS)", "surface": "bare NiAl(110)", "species": "HCHO (formaldehyde), adsorbed whole. Its C is bonded to 1 Ni of the surface; its O is bonded to 2 Al of the surface.", "structure_from": "r²SCAN+rVV10 in our DFT code relaxed it, after a search with a learned potential. It's the lowest structure found in which the adsorbate stays whole, and its reactions, which may lead lower, weren't searched for. In that functional it lies at -1.36 eV from the clean slab and the free adsorbate.", "series": ["Core levels after adsorption of HCHO on bare silicides and aluminides, changing the compound"], "slab": "The slab was cut from the bulk crystal, with 4 atomic layers. The lowest 2 are held at the bulk's places. Here its cell has 32 Ni, 32 Al, C, O and 2 H in all, on 0.92 nm², which makes 1.08 of the added species per nm².", "definition": "A binding energy is the energy that takes one electron out of that atom's core shell, with the other electrons relaxed and the nuclei held, as in the main line of an X-ray photoelectron spectrum (XPS). It counts from the Fermi level. For a shift from a gas, the clean face's work function is added. A shift is this line less the other, so that a positive one is a higher binding energy. Its initial-state part is the change in the depth of the shell's Kohn–Sham level without a hole, and its final-state part is the rest, which is negative where the hole is better screened. Satellites, multiplets and vibrations are left out.", "method": "Plane-wave PAW DFT in VASP 6.6.1, in r²SCAN, RPBE and PBEsol, all on that one structure, with a cutoff of 450 eV, real-space projectors, Gaussian smearing of 0.15 eV, a Γ-centred 3×3 mesh, and the Coulomb kernel cut off across the vacuum. The PAW files are Ni, Al_GW, C, O and H. Each energy is the difference of two self-consistent total energies, with and without the hole (ΔSCF). The hole is spherical and has no spin, and the rest of the core is frozen. The runs have no spin. The electron goes to the Fermi level. Our own classical correction, for a charge and its mirror image with the calculated dipole, takes out the repulsion of the hole's periodic images. Charges are Bader's, from critic2, and count the hole's own. They're only a rough guide to a shift, since a hole makes its atom's basin swell, and the border between two atoms of one element moves easily. So a species' gain of Bader electrons overstates what the hole draws from the slab, most of all where its atom is bonded to the surface. A bond here is a distance within about 0.4 Å of the sum of two covalent radii.", "scale": "The calculation gives only differences, so each functional is made to match one measured line of each element, which no shift depends on: O 1s at 539.9 eV in H2O gas (as given by Ozaki et al., 2016); C 1s at 290.84 eV in CH4 gas (as given by Wang and Chong, 2025); Ni 2p3/2 at 852.8 eV from the Fermi level in NiAl (as given by Hsu et al., 1988); Al 2p3/2 at 72.7 eV from the Fermi level in aluminium (as given by Preobrajenski et al., 2021).", "known_errors": "Our lab check was on faces of metals, clean and with atoms or small molecules. r²SCAN missed 19 measured shifts of the substrate's own top atoms by 0.07 eV on average, or 20% of their mean size (RPBE by 0.06 eV and PBEsol by 0.06 eV), and by 0.1 at most, and had the right sign in 15 of the 15 of 0.2 eV or more. It missed 34 binding energies by 0.20 eV on average, or 0.05% (RPBE by 0.26 eV and PBEsol by 0.27 eV), and by 0.7 at most. In a change of those from one species or surface to another it missed by 0.29 eV, or 23% of the changes' mean size. That met our own marks. It had no case like this one, with such a species on this sort of substrate, so these values' errors may be larger. The scale of Al is set in a metallic crystal, and carries over to other materials less well. On such scales r²SCAN's binding energies of gases were off from measurements by -0.1 to +0.1 eV for Sn, -1.2 to -0.3 eV for Ti, -1.1 to -0.3 eV for Cr, +0.3 to +0.4 eV for Fe and +0.2 to +0.9 eV for Co (at most 0.3%), and no other element was tested. A distance between such a line and another element's has that error too, and shifts between like compounds should be surer. On the molecules by which we chose the PAW files, r²SCAN's shifts differed on average from those of all-electron PySCF, whose whole core relaxes, by 0.03 eV for O (2%; 8 molecules; 0.05 eV in the final-state part alone), 0.05 eV for C (1%; 10 molecules; 0.03 eV in the final-state part alone), 0.08 eV for Ni (8%; 3 molecules; 0.23 eV in the final-state part alone) and 0.15 eV for Al (6%; 6 molecules; 0.09 eV in the final-state part alone). In tests on Al, Cu or Ru, a line moved by 0.02 eV on average and 0.07 at most with the holes twice as far apart, at the same coverage (6 holes, in PBEsol); by 0.01 eV on average and 0.02 at most with a finer k-mesh (6 holes, in PBEsol); by 0.04 eV on average and 0.14 at most with a cutoff of 600 eV and exact projectors (6 holes, in r²SCAN). At the top of a tall species the holes' distance moved one by 0.11 eV. No thicker slab of a metal was tested. No shift of a surface species from a free molecule was checked against measurements, and such a one also has the error of the face's vacuum level. The lines are for this coverage, and include the field of the species in the other cells. In three PBEsol tests outside metals, a quarter of the coverage moved a line by 0.14 to 0.37 eV, or 14 to 27% of the species' change to the vacuum level. A line also depends on its structure: bonds 0.02 Å shorter moved one molecule's Hf 4f by 0.22 eV.", "substrate": {"about": "Its own lines are of a hole in a supercell of 128 atoms of the bulk crystal, at the slab's calculated lattice. The scales' crystals have lattices of their own, so even a pure metal's line can differ a little from the one that sets its scale.", "binding_energy_eV": {"Ni 2p3/2": {"r²SCAN": 852.87, "RPBE": 852.87, "PBEsol": 852.87}, "Al 2p3/2": {"r²SCAN": 72.42, "RPBE": 72.48, "PBEsol": 72.46}}, "clean_face's_work_function_eV": {"r²SCAN": 4.83, "RPBE": 4.62, "PBEsol": 4.81}, "work_function_with_the_species_in_r²SCAN_eV": 4.57}, "lines": [{"line": "O 1s", "atom": "O1", "which_is": "O in HCHO, bonded to C, and to 2 Al of the surface", "atoms_like_it_with_itself": 1, "bond_lengths_ang": {"C": [1.46], "surface Al": [1.91, 1.91]}, "height_over_the_clean_face's_outermost_heavy_atom_ang": 1.3, "binding_energy_eV": {"r²SCAN": 531.19, "RPBE": 531.21, "PBEsol": 531.38}, "shifts": [{"from": "free HCHO's O bonded to C", "eV": {"r²SCAN": -3.43, "RPBE": -3.63, "PBEsol": -3.41}, "initial-state_part_in_r²SCAN_eV": 0.89, "final-state_part_in_r²SCAN_eV": -4.32}], "in_r²SCAN": {"bader_charge_without_and_with_the_hole_e": [-1.43, -0.89], "species'_gain_of_bader_electrons_with_the_hole": 0.51, "correction_for_the_hole's_images_already_included_eV": -0.01}}, {"line": "C 1s", "atom": "C2", "which_is": "C in HCHO, bonded to 2 H and O, and to Ni of the surface", "atoms_like_it_with_itself": 1, "bond_lengths_ang": {"H": [1.09, 1.09], "O": [1.46], "surface Ni": [1.93]}, "height_over_the_clean_face's_outermost_heavy_atom_ang": 1.7, "binding_energy_eV": {"r²SCAN": 284.39, "RPBE": 284.44, "PBEsol": 284.53}, "shifts": [{"from": "free HCHO's C bonded to 2 H and O", "eV": {"r²SCAN": -5.43, "RPBE": -5.42, "PBEsol": -5.25}, "initial-state_part_in_r²SCAN_eV": -0.82, "final-state_part_in_r²SCAN_eV": -4.61}], "in_r²SCAN": {"bader_charge_without_and_with_the_hole_e": [0.22, -0.64], "species'_gain_of_bader_electrons_with_the_hole": 0.73, "correction_for_the_hole's_images_already_included_eV": -0.01}}, {"line": "Ni 2p3/2", "atom": "Ni3", "which_is": "surface Ni bonded to 6 Al and 3 Ni, and to C of the species", "atoms_like_it_with_itself": 1, "bond_lengths_ang": {"Al": [2.34, 2.34, 2.46, 2.46, 2.74, 2.75], "Ni": [2.7, 2.89, 2.89], "species C": [1.93]}, "height_over_the_clean_face's_outermost_heavy_atom_ang": -0.1, "binding_energy_eV": {"r²SCAN": 853.04, "RPBE": 853.01, "PBEsol": 852.99}, "shifts": [{"from": "the substrate's own line", "eV": {"r²SCAN": 0.17, "RPBE": 0.14, "PBEsol": 0.12}, "initial-state_part_in_r²SCAN_eV": 0.1, "final-state_part_in_r²SCAN_eV": 0.07}], "in_r²SCAN": {"bader_charge_without_and_with_the_hole_e": [-1.24, -0.69], "correction_for_the_hole's_images_already_included_eV": 0.0}}, {"line": "Al 2p3/2", "atom": "Al4", "which_is": "surface Al bonded to 6 Ni and 4 Al, and to O of the species", "atoms_like_it_with_itself": 2, "bond_lengths_ang": {"Ni": [2.44, 2.54, 2.54, 2.55, 2.6, 2.75], "Al": [2.79, 2.87, 2.96, 2.98], "species O": [1.91]}, "height_over_the_clean_face's_outermost_heavy_atom_ang": 0.1, "binding_energy_eV": {"r²SCAN": 72.83, "RPBE": 72.87, "PBEsol": 72.85}, "shifts": [{"from": "the substrate's own line", "eV": {"r²SCAN": 0.41, "RPBE": 0.39, "PBEsol": 0.39}, "initial-state_part_in_r²SCAN_eV": 0.54, "final-state_part_in_r²SCAN_eV": -0.13}], "in_r²SCAN": {"bader_charge_without_and_with_the_hole_e": [1.78, 0.47], "correction_for_the_hole's_images_already_included_eV": 0.0}}], "agreement_of_the_functionals": {"shifts_whose_sign_they_agree_on": 4, "shifts_whose_sign_they_disagree_on": 0, "their_mean_span": "0.12 eV, or 5% of the shifts' mean size"}, "clean_face's_top_atoms'_binding_energies_in_r²SCAN_eV": ["Al bonded to 6 Ni and 4 Al, 0.0 Å deep: 72.25", "Ni bonded to 6 Al and 4 Ni, 0.2 Å deep: 852.50", "Al bonded to 8 Ni and 6 Al, 2.1 Å deep: 72.27", "Ni bonded to 8 Al and 6 Ni, 2.1 Å deep: 852.83"], "structure": {"about": "In Å, with z along the outward normal. The atoms with lines are numbered, and the rest of the species and the slab's nearest atoms follow.", "cell_ang": [[11.43, 0.0, 0.0], [-5.715, 8.082, 0.0], [0.0, 0.0, 19.0]], "atoms": ["O1 0.00 0.00 0.00", "C2 0.00 1.40 0.40", "Ni3 0.00 2.08 -1.41", "Al4 1.40 -0.28 -1.28", "H 0.89 1.61 0.99", "H -0.90 1.61 0.99", "Al -1.39 -0.28 -1.28", "Al 1.48 3.89 -1.36", "Al -1.47 3.89 -1.36", "Ni 2.82 -2.25 -1.55", "Al 1.40 1.77 -3.41", "Al -1.40 1.77 -3.41", "Ni 2.87 1.77 -1.56", "Ni 0.00 -2.37 -1.63", "Ni 0.00 -0.27 -3.41", "Ni 2.82 -0.24 -3.45", "Ni 0.00 3.82 -3.48", "Al 4.26 -0.24 -1.33", "Ni -2.87 1.77 -1.56", "Al 1.43 -2.29 -3.47"]}, "run_times": ["the ground state of a slab in VASP, in PBEsol and then RPBE and then r²SCAN (68 atoms): 962 s on 16 vCPUs (AMD EPYC).", "a core hole of a slab in VASP, in PBEsol and then RPBE and then r²SCAN, 4 runs (68 atoms): 799 to 1,110 s each on 16 vCPUs (AMD EPYC, Intel Xeon)."]}